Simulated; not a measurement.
{"material": "rutile TiO₂ with 1 Zn for Ti and 1 O vacancy in 8 formula units, in the lowest arrangement found, stress-free", "wanted": "its permittivity, soft modes and gap, as a capacitor's dielectric", "series": ["rutile TiO₂ with 1 M for Ti and 1 O vacancy in 8 formula units, in the lowest arrangement found, stress-free: M changes", "rutile TiO₂ with n times 1 Zn for Ti and 1 O vacancy, in the lowest arrangement found, stress-free: the share changes", "rutile TiO₂ with 1 Zn for Ti in 8 formula units, made neutral, in the lowest arrangement found, stress-free: what makes it neutral changes"], "method": "Plane-wave PAW DFT in VASP 6.6.1 (a patched build, r10), at 0 K and without spin, in a neutral periodic cell, Ti₇ZnO₁₅. It has a cutoff of 600 eV, mostly the GW potentials, a correction for Pulay stress, and 16 k-points, moved a quarter of a step off Γ. The learned potential PET-MAD relaxed all 5 distinct arrangements of the added and missing atoms. It then searched for distortions from 184 shaken starts, and PBEsol relaxed its lowest 2 minima and went on from the lowest. The arrangements had two searches, of which the second and longer favoured symmetric ones, and replaced the first only if PBEsol put it 3 meV per formula unit lower. Each functional relaxed the atoms and the lattice itself, and went on downhill wherever a vibration at Γ was unstable, alone or with a strain, whose stiffness was taken from the learned potential. So only distortions with this cell's period were tried. Force constants are by central differences: along all 66 directions in PBEsol, and along the soft and polar ones (12 in r²SCAN+rVV10 and 12 in the LDA) in the others, with PBEsol's between the rest. Optical permittivities and Born charges are by perturbation theory, which VASP doesn't have for meta-GGAs. So each permittivity that is labelled r²SCAN+rVV10 has that functional's structure and forces, but PBEsol's optical part and Born charges on that structure. For fields of 1 MV/cm, the atoms are relaxed at fixed strain under the field's forces on their zero-field Born charges, with the symmetry that the field leaves. Gaps are on a finer mesh through Γ. A hybrid's is for the r²SCAN+rVV10 structure, as PBEsol's gap there plus the hybrid's change from it on a coarse mesh. The dielectric-dependent hybrid is PBE0 with its share of exact exchange set to 1 over PBEsol's mean optical permittivity there. In r²SCAN+rVV10 the force on an atom of Zn has a numerical ripple as it crosses the real-space grid. That was measured by sliding the whole crystal rigidly, at one k-point, and taken off the force constants, though some of it remains in the structure and in the values in a field. ", "definitions": "Permittivities are relative and at fixed strain, for one domain with classical ions at 0 K, and have no part from moving walls, hopping defects or carriers. a, b and c are the conventional axes of the ideal rutile structure, as this cell deforms them. Where it shears them, values along a, b and c are along the three perpendicular directions that lie nearest to them. A mean is a third of the trace. A numerical range is for every force constant being 0.1 eV/Å² stiffer or softer, and a permittivity is given as over a value where a direction that carries a dipole is too flat to resolve. The permittivity between two fields is the change in electric displacement over the change in field, each applied to the relaxed cell. An axis's soft mode is the lowest transverse vibration that gives at least a tenth of the ions' permittivity along it, or else the one that gives most. Where several give about a tenth, a slight change in the forces can change which that is. A negative frequency is an imaginary one. A polar distortion is one that allows a polarisation which the ions on their ideal sites wouldn't, and may be only a dopant's off-centring. Shifts are from the nearest ideal sites, less the anions' mean shift. Their polarisation has no part from the electrons, and includes that of the atoms that move around a dopant or vacancy, which isn't ferroelectricity. Space groups hold within 0.012 Å, and coordinations are Hoppe's effective ones. A cell's framework is the bonds of the cations on Ti's sites, up to 1.3 times each one's mean length. The cell counts as its phase while it keeps most of the ideal framework's bonds, gains few others, and keeps roughly its shape, so it may be tilted, distorted, or rebuilt around a dopant.", "known_errors": ["Against measurements, where the first method is judged by marks that were set beforehand. In these checks alone, a cell with any polar distortion counts as having a 1/ε of 0, since none of the measured crystals is ferroelectric.", "1/ε of rutile, anatase, SnO₂ and GeO₂ at room temperature, in r²SCAN+rVV10, PBEsol and the LDA: 7 values are off by a mean 27%, 31% and 21%, or with signs −23%, −31% and −19% (mark 20%). That misses.", "1/ε of rutile, titanates and BaZrO₃ under 50 K, in r²SCAN+rVV10, PBEsol and the LDA: 6 values are off by a mean 32%, 49% and 31%, or with signs −27%, −49% and −2.7% (mark 20%). That misses.", "1/ε between undoped oxides or their axes, in r²SCAN+rVV10, PBEsol and the LDA: 20 changes are off by 23%, 24% and 26% of their mean size (mark 50%); the sign is right in 20, 20 and 20 of 20 (mark 80%). That passes. Scored again afterwards, with each polar cell's own permittivity: 20 changes are off by 24%, 26% and 26% of their mean size; the sign is right in 20, 19 and 20 of 20.", "1/ε with doping or alloying, in rutile, perovskites and MgO, where Al in rutile has only a sign, in r²SCAN+rVV10, PBEsol and the LDA: 7 changes are off by 132%, 122% and 136% of their mean size (mark 50%); the sign is right in 8, 5 and 7 of 10 (mark 80%). That misses. Scored again afterwards, with each polar cell's own permittivity: 7 changes are off by 62%, 72% and 63% of their mean size; the sign is right in 8, 6 and 7 of 10.", "SrTiO₃'s permittivity between ±1 MV/cm at room temperature, from a fit that is probably extrapolated, and which of two directions in rutile a field lowers more, in r²SCAN+rVV10, PBEsol and the LDA: 1 value is off by 39%, 54% and 17%, or with signs 39%, 54% and 17% (mark 30%); the sign is right in 1, 1 and 1 of 1 (mark 100%). That misses.", "Undoped oxides' soft modes at room temperature, in r²SCAN+rVV10, PBEsol and the LDA: 11 values are off by a mean 17%, 27% and 15%, or with signs −14%, −27% and −9% (mark 15%). That misses.", "Undoped oxides' lattice constants at room temperature, in r²SCAN+rVV10, PBEsol and the LDA: 12 values are off by a mean 0.2%, 0.3% and 1.2%, or with signs −0.2%, −0.3% and −1.2% (mark 0.5%). That passes.", "Undoped oxides' optical permittivity, which for the first method is PBEsol's on its structure, in r²SCAN+rVV10, PBEsol and the LDA: 7 values are off by a mean 15%, 16% and 15%, or with signs 15%, 16% and 15% (mark 10%). That misses.", "Undoped oxides' gaps, mostly optical ones, in HSE06, the dielectric-dependent hybrid, r²SCAN+rVV10, PBEsol and the LDA: 18 values are off by a mean 8%, 6%, 29%, 42% and 40%, or with signs −2.6%, 3.0%, −29%, −42% and −40% (mark 10%); 11 changes are off by 38%, 20%, 38%, 48% and 43% of their mean size (mark 50%); the sign is right in 10, 11, 10, 9 and 10 of 11 (mark 80%). That passes.", "Undoped rutile TiO₂ is much too soft here. Its permittivity in r²SCAN+rVV10 is about 270 along a and 440 along c, against a measured 90 and 167 at room temperature, and 115 and 251 at 4 K (Samara and Peercy). So it probably turns polar too readily with strain or dopants. In PBEsol even the stress-free crystal distorts, by its vibration at (½, ½, ¼), which the real one doesn't.", "A ferroelectric cell's permittivity is that of one frozen domain. So a dopant or strain that makes it more polar can lower it here, and yet raise it at room temperature, by bringing the Curie point nearer. No such permittivity has a check against measurements.", "A finer k-mesh moved a soft mode's force constant by up to 0.1 eV/Å² in rutile, anatase and SrTiO₃, which is about 3% of a permittivity of 100, and 30% of one of 1,000. Equivalent axes can differ by as much. Four cases were repeated whole on finer meshes, which moved their gaps by under 1%.", "In the first 63 repeats in Quantum ESPRESSO, with other potentials, PBEsol's 1/ε differed by a median 3%. Soft crystals differed more: KTaO₃'s permittivity was about 330 here and 2,500 there, and BaO's 109 and 75.", "A doped cell is one arrangement, and not an average over them. So the arrangement, and the cell's shape, can decide the sign of a change, and of a trend with the share.", "The learned potential slightly favours polar forms. Of the first 135 cells that were searched again from another seed, two ended lower, by 1 and 4 meV per formula unit. "], "doubts": ["Some of these results are doubtful; see the notes after them."], "static_permittivity_along_a_b_c": {"r²SCAN+rVV10": [64.2, 64.2, 90.8], "PBEsol": [69.1, 69.1, 108], "LDA": [57.6, 57.6, 76.6]}, "mean_static_permittivity": {"r²SCAN+rVV10": 73.1, "PBEsol": 82.1, "LDA": 63.9}, "principal_static_permittivities": {"r²SCAN+rVV10": [56.4, 66.6, 96.1], "PBEsol": [60.8, 71.0, 115], "LDA": [50.9, 60.3, 80.7]}, "optical_permittivity_along_a_b_c": {"PBEsol on the r²SCAN+rVV10 structure": [6.31, 6.31, 7.1], "PBEsol": [6.26, 6.26, 7.06], "LDA": [6.38, 6.38, 7.15]}, "along c (the most polarisable axis in PBEsol)": {"static_permittivity's_numerical_range": {"r²SCAN+rVV10": [87.7, 94.1], "PBEsol": [104, 113], "LDA": [74.6, 78.7]}, "permittivity_between_fields_of_±1_MV_per_cm": {"r²SCAN+rVV10": 86.8, "PBEsol": 103, "LDA": 74.9}, "polarisation_gained_in_each_field_uC_per_cm2": {"r²SCAN+rVV10": [7.87, 7.32], "PBEsol": [10.0, 8.09], "LDA": [6.77, 6.31]}, "energy_stored_in_each_field_J_per_cm3": {"r²SCAN+rVV10": [3.83, 3.52], "PBEsol": [4.95, 3.8], "LDA": [3.36, 3.07]}}, "soft_mode_along_a_b_c_per_cm": {"r²SCAN+rVV10": [104, 104, 121], "PBEsol": [98, 98, 93], "LDA": [107, 107, 129]}, "its_share_of_the_ions'_permittivity": {"r²SCAN+rVV10": [0.22, 0.22, 0.38], "PBEsol": [0.26, 0.26, 0.12], "LDA": [0.18, 0.18, 0.22]}, "the_cell's_lowest_and_highest_optical_vibration_per_cm": {"PBEsol": [62, 842]}, "gap_eV": {"r²SCAN+rVV10": 2.62, "PBEsol": 2.26, "LDA": 2.24, "HSE06": 3.82, "dielectric-dependent hybrid": 3.64}, "dielectric-dependent_hybrid's_share_of_exact_exchange": 0.152, "space_group": {"r²SCAN+rVV10": "Cm, whose arrangement is itself polar", "PBEsol": "Cm, whose arrangement is itself polar", "LDA": "Cm, whose arrangement is itself polar"}, "a_b_c_A": {"r²SCAN+rVV10": [4.605, 4.605, 2.977], "PBEsol": [4.616, 4.616, 2.966], "LDA": [4.571, 4.571, 2.944]}, "angles_deg": {"r²SCAN+rVV10": [90.0, 90.0, 88.3], "PBEsol": [90.0, 90.0, 88.1], "LDA": [90.0, 90.0, 88.2]}, "volume_per_formula_unit_A3": {"r²SCAN+rVV10": 31.55, "PBEsol": 31.59, "LDA": 30.74}, "mean_polar_shift_of_Ti_along_a_b_c_A": {"r²SCAN+rVV10": [0.001, 0.001, -0.1], "PBEsol": [0.001, 0.001, -0.11], "LDA": [0.004, 0.004, -0.101]}, "polarisation_of_the_ions'_shifts_by_formal_charges_uC_per_cm2": {"r²SCAN+rVV10": 16.3, "PBEsol": 18.0, "LDA": 16.7}, "what_explains_them_in_r²SCAN+rVV10": {"by_element": {"Zn": {"mean_bond_A": 1.997, "shortest_bond_A": 1.979, "coordination": 5.0, "largest_shift_A": 0.14, "mean_PBEsol_born_charge_along_a_b_c_e": [2.47, 2.47, 2.36]}, "Ti": {"mean_bond_A": 1.931, "shortest_bond_A": 1.745, "coordination": 5.4, "largest_shift_A": 0.39, "mean_PBEsol_born_charge_along_a_b_c_e": [5.57, 5.57, 6.49]}, "O": {"largest_shift_A": 0.17, "mean_PBEsol_born_charge_along_a_b_c_e": [-2.76, -2.76, -3.19]}}, "framework's_bonds": {"ideal": 45, "lost": 0, "new": 0}, "cations_on_the_sites_beside_each_anion_vacancy": ["Ti Ti Zn"], "valence_edge": {"over_the_mean_potential_at_the_oxygen_cores_eV": 122.64, "elements'_shares": {"O": 0.97}}, "conduction_edge": {"over_the_mean_potential_at_the_oxygen_cores_eV": 125.26, "elements'_shares": {"Ti": 0.94, "O": 0.06}}}, "changes": {"from": "rutile TiO₂, stress-free", "1000 over the mean static permittivity": {"r²SCAN+rVV10": 10.6, "PBEsol": 10.1, "LDA": 11.5, "methods_agree_on_the_sign": "yes"}, "the permittivity between fields of ±1 MV/cm along the most polarisable axis": {"r²SCAN+rVV10": -217.2, "PBEsol": -312.0, "LDA": -197.1, "methods_agree_on_the_sign": "yes"}, "the gap, in eV": {"r²SCAN+rVV10": 0.41, "PBEsol": 0.39, "LDA": 0.4, "HSE06": 0.42, "dielectric-dependent hybrid": 0.64, "methods_agree_on_the_sign": "yes"}}, "r²SCAN+rVV10_structure": {"cell_A": [[4.672, 4.672, 0.002], [4.537, -4.537, 0.0], [-4.605, -0.069, -5.955]], "fractional_positions": {"Zn": "0.3508 0.8632 0.7265", "Ti": "0.1224 0.6330 0.2661; 0.8965 0.3898 0.7796; 0.2336 0.2533 0.5066; 0.6218 0.1464 0.2928; 0.0606 0.0008 0.0016; 0.7367 0.7492 0.4984; 0.5021 0.4962 0.9923", "O": "0.3762 0.1809 0.7466; 0.3762 0.5658 0.7466; 0.0253 0.7367 0.4734; 0.4421 0.7384 0.4769; 0.1138 0.3111 0.2385; 0.1138 0.9273 0.2385; 0.1974 0.4986 0.9973; 0.8764 0.0698 0.7560; 0.8764 0.6862 0.7560; 0.5516 0.2545 0.5090; 0.9432 0.2528 0.5057; 0.6259 0.4190 0.2429; 0.3335 0.0043 0.0087; 0.6259 0.8240 0.2429; 0.8031 0.4985 0.9971"}}, "notes_on_the_results": {"doubts": ["In r²SCAN+rVV10, PBEsol and the LDA the cell is polar, so its permittivity may be a frozen ferroelectric's, and far from that at room temperature."]}, "run_times": ["a search with the learned potential PET-MAD, 4 runs (23 atoms): 88 to 145 s each on 16 vCPUs (AMD EPYC, Intel Xeon).", "a search with the learned potential PET-MAD, 4 runs (23 atoms): 86 to 212 s each on 32 vCPUs (AMD EPYC, Intel Xeon).", "PBEsol relaxation in VASP, 13 runs (23 atoms): 78 to 598 s each on 16 vCPUs (AMD EPYC, Intel Xeon).", "PBEsol forces on displaced atoms in VASP, 9 runs (23 atoms): 738 to 1,191 s each on 16 vCPUs (AMD EPYC, Intel Xeon).", "r²SCAN+rVV10 relaxation in VASP, 5 runs (23 atoms): 359 to 1,440 s each on 16 vCPUs (AMD EPYC, Intel Xeon).", "PBEsol permittivity and Born charges by perturbation theory in VASP, 3 runs (23 atoms): 582 to 1,245 s each on 16 vCPUs (AMD EPYC).", "r²SCAN+rVV10 forces on displaced atoms in VASP, 9 runs (23 atoms): 394 to 1,422 s each on 16 vCPUs (AMD EPYC, Intel Xeon).", "r²SCAN+rVV10 forces on a crystal that slides across the grid in VASP, 2 runs (23 atoms): 551 to 834 s each on 16 vCPUs (Intel Xeon).", "r²SCAN+rVV10 relaxation under constant forces in VASP, 2 runs (23 atoms): 996 to 1,266 s each on 16 vCPUs (AMD EPYC).", "r²SCAN+rVV10 levels on a fine mesh in VASP (23 atoms): 754 s on 16 vCPUs (AMD EPYC).", "PBEsol relaxation under constant forces in VASP, 2 runs (23 atoms): 309 to 360 s each on 16 vCPUs (AMD EPYC).", "PBEsol levels on a fine mesh in VASP, 5 runs (23 atoms): 189 to 426 s each on 16 vCPUs (AMD EPYC, Intel Xeon).", "LDA relaxation in VASP, 4 runs (23 atoms): 114 to 356 s each on 16 vCPUs (AMD EPYC, Intel Xeon).", "LDA forces on displaced atoms in VASP, 5 runs (23 atoms): 166 to 2,057 s each on 16 vCPUs (AMD EPYC, Intel Xeon).", "LDA permittivity and Born charges by perturbation theory in VASP (23 atoms): 720 s on 16 vCPUs (AMD EPYC).", "LDA relaxation under constant forces in VASP, 2 runs (23 atoms): 325 to 327 s each on 16 vCPUs (AMD EPYC).", "LDA levels on a fine mesh in VASP (23 atoms): 211 s on 16 vCPUs (AMD EPYC).", "HSE06 single point in VASP, 4 runs (23 atoms): 546 to 2,244 s each on 32 vCPUs (AMD EPYC).", "dielectric-dependent hybrid single point in VASP (23 atoms): 333 s on 32 vCPUs (AMD EPYC).", "a relaxation with the learned potential PET-MAD (23 atoms): 52 s on 8 vCPUs (Intel Xeon)."]}